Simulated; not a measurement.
{"formula": "BaPt4Ga4", "space_group": "P4_2/nmc", "property": "plasma frequency and Fermi velocity", "method": {"name": "r²SCAN", "program": "The DFT code and BoltzTraP2 26.3.1", "known_error": "In our tests on 28 metals, its plasma frequencies missed the measured ones by 13% in the median and were mostly too high, most of all in the magnets Fe and FeSn, at 1.7 and 2.6 times the measured."}, "notes": ["BoltzTraP2 interpolated the bands from 164 irreducible k-points. The sums over the Fermi surface are at 300 K, without spin–orbit coupling. The plasma frequency is Drude's, unscreened. All electrons are taken to have one mean free path λ, which isn't calculated. Correlations that make electrons heavier are left out."], "values": {"plasma_frequency_eV": 3.89, "rms_fermi_velocity_1e5_m_per_s": 5.64, "resistivity_times_mean_free_path_1e-16_ohm_m2": 20.1, "lowest_plasma_frequency_eV": 3.52, "highest_plasma_frequency_eV": 4.07, "resistivity_times_mean_free_path_along_best_axis_1e-16_ohm_m2": 18.6, "resistivity_times_mean_free_path_along_worst_axis_1e-16_ohm_m2": 23.9}, "structure": {"origin_choice": 2, "cell": {"a": 6.45, "c": 8.321}, "sites": [["Ba", "2a", 0.75, 0.25, 0.75], ["Pt", "8g", 0.25, 0.0445, 0.5676], ["Ga", "8g", 0.25, -0.0021, 0.8712]], "relaxed_in": "r²SCAN", "starting_structure": "a calculated one from the Alexandria database"}, "ground_state": {"method": "r²SCAN", "program": "dft", "energy_above_hull_meV_per_atom": 55, "magnetic_order": "none"}, "notes_on_the_results": {"notes": ["The plasma frequency is 4.07 eV in the ab plane and 3.52 along c, with a root mean square of 3.89. On their own k-mesh, these sums have 0.35 states per eV and atom at the Fermi level.", "The resistivity times λ is 18.6 × 10⁻¹⁶ Ω m² in the ab plane and 23.9 along c, with a harmonic mean of 20.1."]}, "run_times": {"this_property": ["r²SCAN single point with band energies, 5 runs (18 atoms, 150 k-points): from 21 s (bands at 30 k-points) to 55 s (bands at 320 k-points) on 16 vCPUs (Intel Xeon), summing to 3.5 min.", "BoltzTraP2, band interpolation and Boltzmann transport, 3 runs (18 atoms): from 4 s (7 bands, 30 irreducible k-points) to 4 s (8 bands, 164 irreducible k-points) on 4 vCPUs (AMD EPYC), summing to 12 s.", "Together these used 57 vCPU-minutes."]}}